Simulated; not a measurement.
{"formula": "VN", "space_group": "Fm-3m", "property": "orbital make-up of the electronic states", "method": {"name": "r²SCAN, with Löwdin's projections of the states", "program": "our DFT code", "known_error": "In our tests on 61 crystals, our DFT code and VASP agreed within 0.05 eV on a centre and 1 point on a share nine times in ten, but another choice of orbitals often changes a share by 10 to 60% of itself, and typically moves a centre by 0.1 eV, or by 0.3 for an early metal's d and 0.7 for a metal's p."}, "notes": ["Our DFT code projects the states on free atoms' orbitals, made orthogonal by Löwdin's method, and our own script averages over energy, so counts and shares are approximate.", "A shell's centre is the mean energy of the middle 80% of its filled states, over all its element's atoms, and its marks are the means around their 10% and 90% points. Its count includes its share of the bonds, so a formally empty shell has one too.", "What a shell has below the lowest energy that is counted, as in the 2s bands of N, O and F, is left out, so its count can be short.", "Energies are from the Fermi level, and states are counted down to −12 eV. A shell may have gaps between its marks, so its centre is a mean and needn't be a level. Weight in a distant band can pull a mark far out, and the centre too.", "Densities of states are of both spins, and are converged to about 5%, except beside narrow peaks and in dips. Those at the Fermi level are averaged over about 0.1 eV, so beside a steep edge they take in its tail.", "The rest of the states lies in shells that aren't named, such as most elements' outer s, or in no orbital, as between the atoms. Most metals' empty p shells aren't projected on, so their neighbours' counts and shares take in part of that weight.", "The remaining notes are on the crystal's structure and ground state.", "A real form can lie above another if it is made at high pressure or temperature. DFT can also misrank two forms, as r²SCAN puts rutile above anatase, and hcp Co above bcc.", "r²SCAN can give a metal moments that are too large, or that the real one lacks, and can choose the wrong order."], "caution": "The crystal's structure or ground state is in some doubt; see the notes after the results.", "structure": {"cell": {"a": 4.148}, "sites": [["V", "4a", 0, 0, 0], ["N", "4b", 0.5, 0.5, 0.5]], "relaxed_in": "r²SCAN", "starting_structure": "a measured one from the Crystallography Open Database"}, "values": {"filled_shells": {"V 3d": {"electrons_per_atom": 3.4, "centre_eV": -3.22, "lower_mark_eV": -6.6, "upper_mark_eV": -0.3}, "N 2p": {"electrons_per_atom": 4.2, "centre_eV": -5.56, "lower_mark_eV": -7.4, "upper_mark_eV": -3.0}}, "states_at_the_fermi_level_per_eV_per_atom": 0.8, "mean_states_per_eV_per_atom_in_ranges_from_the_fermi_level": {"−1.5 to 0 eV": 0.54, "−0.3 to 0 eV": 0.67, "0 to 0.3 eV": 0.78, "0 to 1.5 eV": 0.58}, "shares_at_the_fermi_level_percent": {"V 3d": 82, "N 2p": 16, "the rest": 2}, "states_at_the_fermi_level_per_eV_per_atom_of_its_element": {"V 3d": 1.31, "N 2p": 0.26}}, "ground_state": {"method": "r²SCAN", "program": "our DFT code", "energy_above_hull_meV_per_atom": 132, "magnetic_order": "antiferromagnetic"}, "notes_on_the_results": {"notes": ["Within 1.5 eV of the Fermi level the density of states, per eV and atom and averaged over about 0.1 eV, is highest (0.82) at +0.05 eV. It stays above half of that from −1.18 to +1.13 eV. Within 1.5 eV of the Fermi level it is lowest (0.28) at the lower end of that range.", "The remaining notes are on the crystal's structure and ground state.", "The crystal lies 132 meV per atom above another structure of this formula, one from the Materials Project in space group P-6m2.", "In its magnetic order, a distortion strains the crystal by up to 2.0%, which is averaged out in the structure that is given."]}, "run_times": {"this_property": ["Our DFT code, r²SCAN single point with density of states (4 atoms, 1,296 k-points, 8,464-point k-mesh for the density of states, spin-polarised): 21 s on 4 vCPUs (AMD EPYC)."]}}